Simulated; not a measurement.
{"material": "amorphous Zr₀.₆Al₀.₄O₁.₈ on Ge", "family": "amorphous insulators on silicon, germanium and other cubic channels", "design": {"channel": "Ge", "host": "Zr", "guest": "Al", "share": 0.4, "nitrogen": 0}, "what": "one periodic stack of amorphous Zr₀.₆Al₀.₄O₁.₈ and Ge(001), with two interfaces", "formula": "Al18Zr27Ge88O97", "method": "A stack is periodic, with two abrupt interfaces on Ge(001), and has no native oxide, interlayer, hydrogen or fixed charge. The insulator has just enough extra anions to take the electrons of the faces' cut bonds. The insulator was melted and quenched between the faces by the learned potential PET-MAD, with every mass set to 25 u, under restraints that keep the channel whole, its back bonds free of anions, the anions apart and the film unpolarised. Then r²SCAN relaxed it for up to about eight steps at one k-point, with the channel's inner planes held, and lined up the two sides by the potentials at their atoms. The insulator's edges are medians over 6 cells of the glass alone, which PET-MAD quenched and r²SCAN relaxed. They are from PBE0 with 1/ε∞ of exact exchange, in one snapshot of PET-MAD's zero-point and 300 K vibrations. The channel's edges are HSE06's at r²SCAN's lattice, with the valence edge raised as spin–orbit coupling raises r²SCAN's. The code is our DFT code, but for the channel's lattice and spin–orbit shift and the glass's ε∞, which are VASP's.", "check_against_measurements": {"summary": "This method failed its check, against internal photoemission from one group on 12 channels and photoemission from seven groups on silicon. Between channels, a change in the insulator's conduction edge over the channel's valence edge was 0.68 eV off (root mean square), where 0.5 was allowed and predicting no change gives 0.70. A change of insulator was 0.69 eV off for electrons, against 0.64, and 0.87 for holes, against 0.92. Without silica, both were about twice as far off as predicting no change. Against internal photoemission, the conduction edges of insulators other than silica lay 0.5 eV too low on silicon, on average, and 0.5 eV too high on germanium. Barriers for holes were 0.7 eV too high on average, and Al₂O₃'s and HfO₂'s on silicon 0.9 to 2.3 eV too high. Nine of the alloy channels weren't compared, SiGe among them. The channel's gap, which the barrier for electrons subtracts, is unchecked, as are the density, the permittivity and the bonds.", "properties": {}}, "caveats": ["The potential feels no long-range field, and it sets where the ions near the interface end up, and so the interface's dipole. Melting eight pairs again in r²SCAN moved their mean barriers by up to 0.7 eV, and the standard errors leave that out.", "A stack has a gap if r²SCAN gives it over 0.3 eV at its one k-point. The others are averaged in, and the mean is unsound if they are the majority.", "By our own rule, a cell is partly crystallised if its cations' strongest Bragg peak is over half a perfect crystal's. Glassy ones have 0.15 to 0.4 of it, and some lie between.", "The hybrid's gaps of these glasses can miss those of real films by about 2 eV either way. Silica's is 9.9 eV against a measured 8.9 (Afanas'ev and Stesmans, 2000)."], "this_stack": {"electron_barrier_ev": 2.173, "hole_barrier_ev": 3.287, "r2scan_gap_at_one_k_point_ev": 0.791}, "mean_of_all_stacks": {"electron_barrier_ev": 2.466, "hole_barrier_ev": 2.996, "percent_with_a_gap": 80.0}, "partly_crystallised": false, "strongest_bragg_peak_of_the_cations": 0.206, "mean_atom_of_the_channel_faces": {"bonds_to_insulator_anions": 2.062, "bonds_to_insulator_cations": 0.0, "bonds_along_the_face": 0.0, "share_with_under_four_bonds": 0.0}, "largest_force_left_ev_angstrom": 0.098, "quench_ps": 13.8, "structure_from_learned_potential": {"lattice_angstrom": [[11.361, 0.0, 0.0], [0.0, 11.361, 0.0], [0.0, 0.0, 30.665]], "sites_fractional": [["Ge", 0.9899, 0.96, 0.4716], ["Ge", 0.2226, 0.2225, 0.48], ["Ge", 0.9797, 0.478, 0.4621], ["Ge", 0.3029, 0.7595, 0.4675], ["Ge", 0.4938, 0.9815, 0.4562], ["Ge", 0.7763, 0.267, 0.4454], ["Ge", 0.5389, 0.4713, 0.4706], ["Ge", 0.7589, 0.7695, 0.4603], ["Ge", 0.1378, 0.3697, 0.4236], ["Ge", 0.3626, 0.1261, 0.422], ["Ge", 0.1373, 0.859, 0.4233], ["Ge", 0.4051, 0.6132, 0.4227], ["Ge", 0.63, 0.3766, 0.407], ["Ge", 0.8972, 0.1092, 0.4181], ["Ge", 0.6271, 0.8728, 0.4103], ["Ge", 0.8741, 0.6245, 0.4178], ["Ge", 0.0105, 0.251, 0.3729], ["Ge", 0.247, 0.9975, 0.3735], ["Ge", 0.0031, 0.7489, 0.3731], ["Ge", 0.258, 0.5017, 0.3757], ["Ge", 0.4908, 0.2446, 0.3713], ["Ge", 0.7559, 0.0037, 0.3703], ["Ge", 0.5005, 0.7444, 0.3695], ["Ge", 0.7547, 0.5084, 0.3678], ["Ge", 0.125, 0.125, 0.3242], ["Ge", 0.375, 0.375, 0.3242], ["Ge", 0.125, 0.625, 0.3242], ["Ge", 0.375, 0.875, 0.3242], ["Ge", 0.625, 0.125, 0.3242], ["Ge", 0.875, 0.375, 0.3242], ["Ge", 0.625, 0.625, 0.3242], ["Ge", 0.875, 0.875, 0.3242], ["Ge", 0.0, 0.0, 0.2779], ["Ge", 0.25, 0.25, 0.2779], ["Ge", 0.0, 0.5, 0.2779], ["Ge", 0.25, 0.75, 0.2779], ["Ge", 0.5, 0.0, 0.2779], ["Ge", 0.75, 0.25, 0.2779], ["Ge", 0.5, 0.5, 0.2779], ["Ge", 0.75, 0.75, 0.2779], ["Ge", 0.125, 0.375, 0.2316], ["Ge", 0.375, 0.125, 0.2316], ["Ge", 0.125, 0.875, 0.2316], ["Ge", 0.375, 0.625, 0.2316], ["Ge", 0.625, 0.375, 0.2316], ["Ge", 0.875, 0.125, 0.2316], ["Ge", 0.625, 0.875, 0.2316], ["Ge", 0.875, 0.625, 0.2316], ["Ge", 0.0, 0.25, 0.1852], ["Ge", 0.25, 0.0, 0.1852], ["Ge", 0.0, 0.75, 0.1852], ["Ge", 0.25, 0.5, 0.1852], ["Ge", 0.5, 0.25, 0.1852], ["Ge", 0.75, 0.0, 0.1852], ["Ge", 0.5, 0.75, 0.1852], ["Ge", 0.75, 0.5, 0.1852], ["Ge", 0.125, 0.125, 0.1389], ["Ge", 0.375, 0.375, 0.1389], ["Ge", 0.125, 0.625, 0.1389], ["Ge", 0.375, 0.875, 0.1389], ["Ge", 0.625, 0.125, 0.1389], ["Ge", 0.875, 0.375, 0.1389], ["Ge", 0.625, 0.625, 0.1389], ["Ge", 0.875, 0.875, 0.1389], ["Ge", 0.9947, 0.0063, 0.0926], ["Ge", 0.2468, 0.2578, 0.0918], ["Ge", 0.9978, 0.5015, 0.0912], ["Ge", 0.2512, 0.7546, 0.0904], ["Ge", 0.4951, 0.0068, 0.0905], ["Ge", 0.7442, 0.2575, 0.0892], ["Ge", 0.4962, 0.5045, 0.0899], ["Ge", 0.7446, 0.7564, 0.0934], ["Ge", 0.127, 0.3835, 0.043], ["Ge", 0.3748, 0.1422, 0.0449], ["Ge", 0.1244, 0.8872, 0.0476], ["Ge", 0.3847, 0.642, 0.0415], ["Ge", 0.6151, 0.3814, 0.0408], ["Ge", 0.8769, 0.1356, 0.0443], ["Ge", 0.6227, 0.882, 0.0456], ["Ge", 0.8687, 0.6314, 0.049], ["Ge", 0.0244, 0.2358, 0.9971], ["Ge", 0.2305, 0.0331, 0.0026], ["Ge", 0.9922, 0.7625, 0.0056], ["Ge", 0.2357, 0.5363, 0.9987], ["Ge", 0.4911, 0.2566, 0.9899], ["Ge", 0.7671, 0.9883, 0.0013], ["Ge", 0.5263, 0.7539, 0.991], ["Ge", 0.7252, 0.5348, 0.0013], ["O", 0.4948, 0.5762, 0.5803], ["Al", 0.6052, 0.1823, 0.6108], ["O", 0.1422, 0.1574, 0.6097], ["O", 0.0768, 0.16, 0.7292], ["Al", 0.4281, 0.4806, 0.62], ["O", 0.1303, 0.6509, 0.9891], ["Al", 0.9029, 0.413, 0.9283], ["O", 0.6394, 0.482, 0.5174], ["O", 0.7321, 0.2017, 0.8944], ["Zr", 0.0282, 0.8796, 0.5871], ["O", 0.2645, 0.7698, 0.9001], ["Zr", 0.5374, 0.4443, 0.8272], ["O", 0.0283, 0.9747, 0.5289], ["O", 0.6546, 0.8421, 0.8042], ["O", 0.663, 0.5979, 0.801], ["O", 0.0744, 0.4727, 0.7072], ["Al", 0.4611, 0.3739, 0.718], ["O", 0.0897, 0.4108, 0.7852], ["O", 0.004, 0.0251, 0.9102], ["Zr", 0.0297, 0.0958, 0.6669], ["O", 0.5755, 0.1469, 0.9662], ["Zr", 0.7737, 0.578, 0.8558], ["O", 0.3928, 0.5422, 0.8566], ["O", 0.9256, 0.8542, 0.7781], ["O", 0.3861, 0.3512, 0.5918], ["Al", 0.6619, 0.1139, 0.5289], ["Al", 0.9659, 0.4872, 0.5614], ["Zr", 0.99, 0.1608, 0.5591], ["O", 0.0502, 0.6756, 0.7521], ["Zr", 0.5306, 0.9416, 0.6151], ["O", 0.298, 0.7002, 0.5206], ["O", 0.628, 0.6404, 0.9783], ["Zr", 0.3294, 0.4041, 0.8974], ["Zr", 0.1759, 0.3243, 0.7252], ["O", 0.7869, 0.9395, 0.8624], ["Al", 0.1402, 0.0657, 0.7698], ["O", 0.7007, 0.0347, 0.7432], ["Zr", 0.6562, 0.6389, 0.5627], ["O", 0.1845, 0.7852, 0.5949], ["O", 0.5494, 0.4397, 0.7587], ["O", 0.1651, 0.6003, 0.8548], ["Al", 0.3238, 0.69, 0.852], ["O", 0.8596, 0.3764, 0.4782], ["O", 0.3861, 0.9658, 0.7309], ["O", 0.5463, 0.0021, 0.8891], ["O", 0.3224, 0.3917, 0.741], ["O", 0.1012, 0.921, 0.6563], ["Zr", 0.7097, 0.505, 0.7336], ["O", 0.678, 0.241, 0.489], ["O", 0.0212, 0.5078, 0.9131], ["Zr", 0.3651, 0.7199, 0.5791], ["Zr", 0.0633, 0.7349, 0.8168], ["Al", 0.694, 0.7616, 0.6764], ["O", 0.4101, 0.3296, 0.9482], ["O", 0.0135, 0.7948, 0.8735], ["O", 0.4946, 0.1247, 0.7943], ["O", 0.2472, 0.7393, 0.6926], ["O", 0.9516, 0.0342, 0.6058], ["Zr", 0.7922, 0.3151, 0.6629], ["Al", 0.0089, 0.5243, 0.7572], ["O", 0.6429, 0.0428, 0.5821], ["Zr", 0.0429, 0.429, 0.8496], ["O", 0.4536, 0.7934, 0.8564], ["Zr", 0.1553, 0.5552, 0.6566], ["O", 0.3883, 0.8858, 0.481], ["O", 0.5675, 0.2325, 0.5536], ["O", 0.3092, 0.5855, 0.6224], ["O", 0.1387, 0.1414, 0.9761], ["Al", 0.2285, 0.8346, 0.6482], ["O", 0.7928, 0.1404, 0.8069], ["O", 0.3023, 0.0735, 0.8689], ["O", 0.0824, 0.1864, 0.5023], ["O", 0.6471, 0.9074, 0.6659], ["O", 0.6892, 0.7201, 0.5076], ["O", 0.0793, 0.0532, 0.8212], ["Zr", 0.1192, 0.662, 0.9181], ["O", 0.6307, 0.4979, 0.876], ["O", 0.98, 0.7468, 0.9477], ["O", 0.6456, 0.6831, 0.7214], ["O", 0.2192, 0.3735, 0.6579], ["O", 0.427, 0.3874, 0.4936], ["O", 0.3096, 0.2073, 0.5273], ["O", 0.7249, 0.3181, 0.7229], ["Zr", 0.2957, 0.2231, 0.6309], ["O", 0.6965, 0.3207, 0.6067], ["Al", 0.5929, 0.7228, 0.7745], ["O", 0.9737, 0.2531, 0.8518], ["O", 0.8537, 0.4137, 0.8714], ["Zr", 0.6448, 0.2003, 0.7687], ["O", 0.3007, 0.9685, 0.958], ["O", 0.9478, 0.2472, 0.6565], ["O", 0.9116, 0.7601, 0.5877], ["O", 0.8142, 0.5323, 0.5712], ["O", 0.1826, 0.323, 0.8773], ["O", 0.0249, 0.5331, 0.5126], ["O", 0.7399, 0.9873, 0.9434], ["Al", 0.6471, 0.0992, 0.9188], ["O", 0.7012, 0.1477, 0.6581], ["Zr", 0.8984, 0.8915, 0.9149], ["O", 0.4441, 0.7211, 0.767], ["O", 0.8982, 0.9936, 0.6939], ["Zr", 0.0027, 0.8227, 0.7145], ["O", 0.7952, 0.4842, 0.9552], ["O", 0.5937, 0.0127, 0.4967], ["O", 0.9528, 0.5868, 0.8254], ["O", 0.2577, 0.5277, 0.9402], ["Zr", 0.8828, 0.6364, 0.6353], ["O", 0.2417, 0.7695, 0.8089], ["O", 0.8708, 0.8628, 0.4812], ["Al", 0.391, 0.1191, 0.7386], ["O", 0.0369, 0.6908, 0.6654], ["O", 0.46, 0.12, 0.6241], ["O", 0.3688, 0.8686, 0.6275], ["O", 0.5296, 0.8006, 0.5741], ["O", 0.8449, 0.7616, 0.6863], ["O", 0.6773, 0.3244, 0.817], ["O", 0.9666, 0.2853, 0.9479], ["Zr", 0.6199, 0.842, 0.8734], ["Zr", 0.7521, 0.3451, 0.5431], ["Al", 0.7432, 0.0225, 0.6884], ["Zr", 0.7962, 0.9621, 0.7978], ["O", 0.8599, 0.497, 0.7582], ["O", 0.8142, 0.1602, 0.5419], ["O", 0.887, 0.8903, 0.9891], ["O", 0.2861, 0.1747, 0.6929], ["Zr", 0.3116, 0.8183, 0.7481], ["O", 0.0306, 0.5284, 0.6105], ["O", 0.5011, 0.2226, 0.7213], ["O", 0.7526, 0.726, 0.8893], ["O", 0.5066, 0.8197, 0.9396], ["O", 0.9346, 0.3359, 0.5633], ["O", 0.1398, 0.9214, 0.7461], ["O", 0.7957, 0.4969, 0.6708], ["O", 0.4932, 0.4379, 0.6681], ["O", 0.4205, 0.3073, 0.8477], ["Al", 0.375, 0.1627, 0.8285], ["Zr", 0.0946, 0.1386, 0.8749], ["Al", 0.4299, 0.2976, 0.5398], ["O", 0.2744, 0.1512, 0.78], ["Zr", 0.3717, 0.9226, 0.9029], ["Al", 0.8031, 0.2567, 0.8497], ["O", 0.7002, 0.6882, 0.6258]]}, "structure_after_r2scan": {"lattice_angstrom": [[11.361, 0.0, 0.0], [0.0, 11.361, 0.0], [0.0, 0.0, 30.665]], "sites_fractional": [["Ge", 0.9857, 0.9535, 0.4709], ["Ge", 0.2191, 0.2192, 0.4791], ["Ge", 0.9739, 0.4738, 0.4632], ["Ge", 0.2996, 0.758, 0.4664], ["Ge", 0.4892, 0.9773, 0.4557], ["Ge", 0.7735, 0.2619, 0.4464], ["Ge", 0.5326, 0.4664, 0.4696], ["Ge", 0.7552, 0.7658, 0.4602], ["Ge", 0.1336, 0.3693, 0.4248], ["Ge", 0.3597, 0.1228, 0.4224], ["Ge", 0.1344, 0.8559, 0.4232], ["Ge", 0.4031, 0.6125, 0.4228], ["Ge", 0.6301, 0.3721, 0.4074], ["Ge", 0.8958, 0.1065, 0.4194], ["Ge", 0.6253, 0.8714, 0.4106], ["Ge", 0.8712, 0.6214, 0.4186], ["Ge", 0.0087, 0.2491, 0.3731], ["Ge", 0.2455, 0.9952, 0.3729], ["Ge", 0.0003, 0.7464, 0.3726], ["Ge", 0.2557, 0.4997, 0.3752], ["Ge", 0.4884, 0.2426, 0.371], ["Ge", 0.7548, 0.0024, 0.3701], ["Ge", 0.4999, 0.743, 0.369], ["Ge", 0.7527, 0.5062, 0.3676], ["Ge", 0.125, 0.125, 0.3242], ["Ge", 0.375, 0.375, 0.3242], ["Ge", 0.125, 0.625, 0.3242], ["Ge", 0.375, 0.875, 0.3242], ["Ge", 0.625, 0.125, 0.3242], ["Ge", 0.875, 0.375, 0.3242], ["Ge", 0.625, 0.625, 0.3242], ["Ge", 0.875, 0.875, 0.3242], ["Ge", 0.0, 0.0, 0.2779], ["Ge", 0.25, 0.25, 0.2779], ["Ge", 0.0, 0.5, 0.2779], ["Ge", 0.25, 0.75, 0.2779], ["Ge", 0.5, 0.0, 0.2779], ["Ge", 0.75, 0.25, 0.2779], ["Ge", 0.5, 0.5, 0.2779], ["Ge", 0.75, 0.75, 0.2779], ["Ge", 0.125, 0.375, 0.2316], ["Ge", 0.375, 0.125, 0.2316], ["Ge", 0.125, 0.875, 0.2316], ["Ge", 0.375, 0.625, 0.2316], ["Ge", 0.625, 0.375, 0.2316], ["Ge", 0.875, 0.125, 0.2316], ["Ge", 0.625, 0.875, 0.2316], ["Ge", 0.875, 0.625, 0.2316], ["Ge", 0.0, 0.25, 0.1852], ["Ge", 0.25, 0.0, 0.1852], ["Ge", 0.0, 0.75, 0.1852], ["Ge", 0.25, 0.5, 0.1852], ["Ge", 0.5, 0.25, 0.1852], ["Ge", 0.75, 0.0, 0.1852], ["Ge", 0.5, 0.75, 0.1852], ["Ge", 0.75, 0.5, 0.1852], ["Ge", 0.125, 0.125, 0.1389], ["Ge", 0.375, 0.375, 0.1389], ["Ge", 0.125, 0.625, 0.1389], ["Ge", 0.375, 0.875, 0.1389], ["Ge", 0.625, 0.125, 0.1389], ["Ge", 0.875, 0.375, 0.1389], ["Ge", 0.625, 0.625, 0.1389], ["Ge", 0.875, 0.875, 0.1389], ["Ge", 0.9947, 0.0044, 0.0928], ["Ge", 0.2472, 0.2562, 0.0922], ["Ge", 0.9983, 0.4999, 0.092], ["Ge", 0.251, 0.7529, 0.0909], ["Ge", 0.4956, 0.0052, 0.0913], ["Ge", 0.7441, 0.2558, 0.09], ["Ge", 0.4958, 0.5022, 0.0905], ["Ge", 0.7446, 0.7548, 0.0936], ["Ge", 0.1234, 0.3784, 0.0431], ["Ge", 0.3718, 0.1357, 0.0455], ["Ge", 0.1208, 0.8807, 0.0475], ["Ge", 0.3807, 0.6355, 0.0415], ["Ge", 0.6118, 0.3754, 0.0416], ["Ge", 0.8733, 0.1316, 0.0444], ["Ge", 0.6192, 0.8777, 0.0456], ["Ge", 0.8671, 0.6262, 0.0495], ["Ge", 0.0209, 0.2299, 0.9976], ["Ge", 0.2272, 0.0265, 0.0039], ["Ge", 0.9882, 0.7559, 0.0064], ["Ge", 0.2296, 0.5305, 0.9996], ["Ge", 0.4877, 0.2484, 0.991], ["Ge", 0.7661, 0.9815, 0.0028], ["Ge", 0.5248, 0.7436, 0.9927], ["Ge", 0.724, 0.526, 0.0033], ["O", 0.4866, 0.5712, 0.5826], ["Al", 0.5964, 0.1764, 0.6113], ["O", 0.1281, 0.1577, 0.6064], ["O", 0.0657, 0.1473, 0.7337], ["Al", 0.4159, 0.4745, 0.6204], ["O", 0.1246, 0.645, 0.9892], ["Al", 0.8936, 0.4011, 0.9278], ["O", 0.629, 0.4772, 0.5183], ["O", 0.7224, 0.1877, 0.8935], ["Zr", 0.0184, 0.874, 0.5872], ["O", 0.2537, 0.7579, 0.9009], ["Zr", 0.5245, 0.4272, 0.8269], ["O", 0.0214, 0.9704, 0.529], ["O", 0.6414, 0.8264, 0.8043], ["O", 0.6419, 0.5824, 0.7992], ["O", 0.0558, 0.4733, 0.7074], ["Al", 0.4371, 0.355, 0.719], ["O", 0.068, 0.3983, 0.7835], ["O", 0.9993, 0.0144, 0.9123], ["Zr", 0.0294, 0.0887, 0.6673], ["O", 0.573, 0.1385, 0.9676], ["Zr", 0.7613, 0.5603, 0.8511], ["O", 0.3823, 0.5289, 0.8577], ["O", 0.9124, 0.8475, 0.7785], ["O", 0.3762, 0.3486, 0.59], ["Al", 0.6543, 0.1092, 0.5287], ["Al", 0.9563, 0.4794, 0.5625], ["Zr", 0.9826, 0.1539, 0.5569], ["O", 0.0357, 0.6696, 0.7525], ["Zr", 0.5208, 0.9351, 0.614], ["O", 0.2929, 0.6964, 0.5197], ["O", 0.6309, 0.6347, 0.9803], ["Zr", 0.3211, 0.3912, 0.8983], ["Zr", 0.1431, 0.3176, 0.7227], ["O", 0.7745, 0.9227, 0.864], ["Al", 0.1314, 0.0499, 0.7721], ["O", 0.692, 0.0201, 0.7423], ["Zr", 0.6467, 0.6337, 0.5619], ["O", 0.1735, 0.7769, 0.5954], ["O", 0.5268, 0.4231, 0.7584], ["O", 0.1569, 0.591, 0.8545], ["Al", 0.3117, 0.6771, 0.8526], ["O", 0.8531, 0.3729, 0.4797], ["O", 0.3698, 0.9474, 0.7234], ["O", 0.5383, 0.9852, 0.8921], ["O", 0.2953, 0.3649, 0.7405], ["O", 0.0959, 0.9149, 0.6566], ["Zr", 0.6882, 0.4904, 0.7329], ["O", 0.6712, 0.2372, 0.4892], ["O", 0.0093, 0.4981, 0.9117], ["Zr", 0.3548, 0.7123, 0.5786], ["Zr", 0.0542, 0.7268, 0.8167], ["Al", 0.6784, 0.7514, 0.6763], ["O", 0.4036, 0.3188, 0.9491], ["O", 0.0012, 0.7831, 0.8735], ["O", 0.5092, 0.1095, 0.8048], ["O", 0.2359, 0.7241, 0.6909], ["O", 0.9469, 0.0314, 0.6066], ["Zr", 0.7871, 0.3062, 0.6637], ["Al", 0.9876, 0.5201, 0.7592], ["O", 0.6331, 0.0383, 0.5823], ["Zr", 0.0336, 0.4144, 0.8488], ["O", 0.4423, 0.7794, 0.8572], ["Zr", 0.1432, 0.5539, 0.6574], ["O", 0.3815, 0.8849, 0.4809], ["O", 0.5608, 0.2289, 0.5539], ["O", 0.2965, 0.5776, 0.6218], ["O", 0.1352, 0.1345, 0.9777], ["Al", 0.2209, 0.827, 0.6481], ["O", 0.7832, 0.1268, 0.8068], ["O", 0.2958, 0.0609, 0.8698], ["O", 0.0774, 0.1843, 0.5013], ["O", 0.6369, 0.8986, 0.6648], ["O", 0.684, 0.7152, 0.5075], ["O", 0.0748, 0.0391, 0.8239], ["Zr", 0.1085, 0.6499, 0.9183], ["O", 0.6216, 0.4804, 0.8747], ["O", 0.9715, 0.7373, 0.9483], ["O", 0.6261, 0.6705, 0.7202], ["O", 0.2024, 0.3677, 0.6567], ["O", 0.4206, 0.3811, 0.4922], ["O", 0.303, 0.2024, 0.5277], ["O", 0.7046, 0.3081, 0.7208], ["Zr", 0.2802, 0.2228, 0.6265], ["O", 0.6899, 0.3124, 0.6077], ["Al", 0.5774, 0.7104, 0.7739], ["O", 0.9652, 0.2399, 0.8516], ["O", 0.8445, 0.4003, 0.8707], ["Zr", 0.6309, 0.182, 0.769], ["O", 0.2966, 0.9599, 0.9593], ["O", 0.9494, 0.245, 0.6658], ["O", 0.8992, 0.7576, 0.5898], ["O", 0.8048, 0.5261, 0.5716], ["O", 0.172, 0.3129, 0.8779], ["O", 0.0181, 0.5254, 0.5144], ["O", 0.7359, 0.9785, 0.9451], ["Al", 0.6395, 0.0857, 0.9196], ["O", 0.6955, 0.1385, 0.6583], ["Zr", 0.8921, 0.8834, 0.9158], ["O", 0.4286, 0.7091, 0.767], ["O", 0.8924, 0.9851, 0.6924], ["Zr", 0.9864, 0.8161, 0.7143], ["O", 0.7882, 0.4666, 0.9576], ["O", 0.587, 0.0061, 0.4975], ["O", 0.9469, 0.5734, 0.8229], ["O", 0.2466, 0.5143, 0.941], ["Zr", 0.8696, 0.6293, 0.6359], ["O", 0.2316, 0.7601, 0.8094], ["O", 0.8647, 0.8603, 0.4821], ["Al", 0.3571, 0.1002, 0.7277], ["O", 0.023, 0.6881, 0.6658], ["O", 0.4486, 0.1173, 0.6242], ["O", 0.3604, 0.8589, 0.6269], ["O", 0.5203, 0.7941, 0.5737], ["O", 0.8282, 0.7515, 0.688], ["O", 0.671, 0.3149, 0.8145], ["O", 0.9636, 0.2759, 0.9476], ["Zr", 0.6087, 0.8242, 0.8742], ["Zr", 0.7424, 0.3395, 0.5434], ["Al", 0.7363, 0.0115, 0.6876], ["Zr", 0.7811, 0.9492, 0.7989], ["O", 0.8376, 0.4912, 0.7591], ["O", 0.8056, 0.154, 0.5419], ["O", 0.8871, 0.8859, 0.99], ["O", 0.2515, 0.1529, 0.6866], ["Zr", 0.2971, 0.8035, 0.7468], ["O", 0.0175, 0.5249, 0.6116], ["O", 0.4745, 0.2021, 0.7239], ["O", 0.7377, 0.7029, 0.8859], ["O", 0.4993, 0.8025, 0.9405], ["O", 0.9249, 0.3281, 0.5658], ["O", 0.128, 0.9074, 0.7471], ["O", 0.7829, 0.4872, 0.6713], ["O", 0.4694, 0.421, 0.6693], ["O", 0.4065, 0.2932, 0.8475], ["Al", 0.373, 0.1428, 0.8282], ["Zr", 0.0883, 0.1288, 0.8765], ["Al", 0.4236, 0.2936, 0.5386], ["O", 0.277, 0.117, 0.7793], ["Zr", 0.3631, 0.9099, 0.904], ["Al", 0.7918, 0.2438, 0.8486], ["O", 0.6886, 0.6783, 0.6259]]}, "definitions": "The barrier for holes is the channel's valence edge less the insulator's, and that for electrons is the insulator's conduction edge less the channel's. By our own rule, the glass's valence edge passes over one filled level for every 20 anions, which in oxides usually puts it 0.2 to 0.7 eV under the highest, and with nitrogen can put it further. Its conduction edge passes over up to as many empty levels that are spread over fewer than ten atoms.", "run_times": ["r²SCAN and HSE06 on the channel's crystal in our DFT code (8 atoms): 44 s on 16 vCPUs (Intel Xeon).", "melt, quench and vibrations of the glass with PET-MAD, 6 runs (112 atoms): 2,454 to 3,212 s each on 4 vCPUs (AMD EPYC).", "r²SCAN relaxation of the glass in our DFT code, 6 runs (112 atoms): 98 to 473 s each on 16 vCPUs (AMD EPYC, Intel Xeon).", "levels of the glass in our DFT code, once with HSE06 and twice with dielectric-dependent PBE0, 6 runs (112 atoms): 279 to 484 s each on 16 vCPUs (AMD EPYC, Intel Xeon).", "melt and quench of the insulator on the channel with PET-MAD, 10 runs (230 atoms): 677 to 2,663 s each on 16 vCPUs (AMD EPYC, Intel Xeon).", "r²SCAN relaxation of the stack in our DFT code, 10 runs (230 atoms): 258 to 443 s each on 16 vCPUs (AMD EPYC, Intel Xeon)."]}